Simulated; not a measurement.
{"formula": "BaYZn3CoO7", "space_group": "Cmc2_1", "property": "band gap", "method": {"name": "HSE06, without phonons or spin–orbit coupling", "program": "dft", "known_error": "In our tests on 44 magnetic insulators of 3d metals, HSE06 missed the measured gap, mostly an edge of absorption, by 0.7 eV on average, and was usually too wide."}, "notes": ["Whether the gap is direct is judged in the zone of the magnetic cell, which is twice as large as the crystal's primitive cell and folds its bands.", "Excitations within a partly filled d shell can absorb light far below this gap.", "The remaining notes are on the crystal's structure and ground state.", "r²SCAN+U can choose the wrong magnetic order, or give one to a crystal that really has none.", "With a U, an order of the d orbitals can distort a crystal far more than it really does."], "values": {"band_gap_eV": 2.88, "gap_type": "direct", "least_direct_gap_eV": 2.88, "sizes_of_the_largest_moments_within_atomic_spheres_μB": {"Co": 2.9, "O": 0.2}}, "structure": {"cell": {"a": 6.314, "b": 11.074, "c": 10.251}, "sites": [["Ba", "4a", 0, 0.1833, 0], ["Y", "4a", 0, 0.1688, 0.3518], ["Zn", "4a", 0, 0.3297, 0.6714], ["Zn", "8b", 0.2416, 0.0819, 0.6696], ["Co", "4a", 0, 0.4991, 0.9223], ["O", "4a", 0, 0.0155, 0.2118], ["O", "4a", 0, 0.3429, 0.477], ["O", "4a", 0, 0.4997, 0.7357], ["O", "8b", 0.2305, 0.4073, 0.9769], ["O", "8b", 0.2455, 0.252, 0.224]], "relaxed_in": "r²SCAN+U (U = 2.3 eV on Co)", "starting_structure": "a calculated one from the Materials Project"}, "ground_state": {"method": "r²SCAN+U", "program": "dft", "energy_above_hull_meV_per_atom": 14, "band_gap_eV": 1.51, "magnetic_order": "antiferromagnetic"}, "notes_on_the_results": {"notes": ["The remaining notes are on the crystal's structure and ground state.", "The crystal's relaxation began in space group P6_3mc with 26 atoms in the primitive cell, and didn't keep that symmetry."]}, "run_times": {"this_property": ["HSE06 single point with band energies (52 atoms, 12 k-points, bands at 4 k-points, spin-polarised): 2.0 min on 32 vCPUs (AMD EPYC)."]}}